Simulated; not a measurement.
{"material": "amorphous C₄₁Si₃₀H₂₀N₉ at 2.098 g/cm³", "family": "covalent amorphous films", "design": {"base": "C", "second": "H", "second_percent": 20, "third": "Si", "third_percent": 30, "fourth": "N", "fourth_percent": 9, "packing": 81}, "nominal_atomic_percent": {"C": 41.0, "H": 20.0, "N": 9.0, "Si": 30.0}, "method": "One cell of this glass, which learned potentials quenched from the melt and DFT then relaxed. One cell's values scatter about the glass's. Springs hindered gas molecules from forming while it was hot, and where there is Si they also hinder any O from bonding to C or H. The density is an input. So fast a quench leaves far more dangling bonds than a real film has, and the composition may really crystallise or unmix. VASP then calculated the cells in r²SCAN+rVV10 at one k-point, without spin. A cell counts as relaxed if no force is over 0.15 eV/Å. A learned potential proposes how the ions follow a strain or a field, and directions in which it slides are pinned. That can leave one cell's modulus a fifth too high. The moduli are Voigt's averages, an upper bound. Neighbours are counted within 0.4 Å of the sum of their covalent radii but not across four-membered rings, and their means are over the atoms other than hydrogen. The mean bond length averages each kind of bond's median, and leaves out bonds to hydrogen. The formation energy is from the elements' crystals and molecules, whose runs had their own cutoff and k-meshes, with no correction. The electrons' responses are plain r²SCAN's. The spectrum is of independent electrons on a finer mesh, with the empty bands raised by HSE06's shift. The index is at 633 nm, from ε∞ in a finite field, with that spectrum's dispersion. A defect's absorption can pull a cell's index below √ε∞.", "check_against_measurements": {"summary": "Against measurements on deposited films, at their measured densities, this method's mean error, and its root-mean-square error in a change, were: Young's modulus 15% high and 31% (9 cases, and 4 with no value); index 31% high and 76% (10 cases, and 7 with no value); dielectric constant κ 4% low and 23% (13 cases, and 1 with no value). Over amorphous materials of all sorts, they were 1% high and 2% for 50 bond lengths, and 1% high and 13% for 53 coordination numbers. The index did no better than predicting no change. No formation energy or thermal conductivity was compared.", "properties": {"Young's modulus": {"bar": "missed, with an error in a change of 31%, against a bar of 22% and 143% for predicting no change", "least_change_taken_as_resolved": "37%"}, "dielectric constant κ": {"bar": "missed, with an error in a change of 23%, against a bar of 15% and 40% for predicting no change", "least_change_taken_as_resolved": "27%"}, "mean bond length": {"bar": "missed, with an error in a change of 2.7% among films, against a bar of 2% and 22% for predicting no change", "least_change_taken_as_resolved": "4%"}, "mean coordination number": {"bar": "missed, with an error in a change of 13% (15% among films), against a bar of 10% and 69% for predicting no change", "least_change_taken_as_resolved": "17%"}}, "failed": {"refractive index": "an error in a change of 76%, against a bar of 3.5% and 18% for predicting no change"}}, "atoms_in_the_cell": {"C": 48, "H": 24, "N": 10, "Si": 35}, "density_g_per_cm3": 2.098, "youngs_modulus_gpa": 148.069, "mean_coordination": 3.763, "mean_bond_length_angstrom": 1.826, "formation_energy_ev_per_atom": 0.056, "pressure_gpa": -3.918, "bulk_modulus_gpa": 75.94, "shear_modulus_gpa": 63.007, "electronic_dielectric_constant": 5.129, "hse06_gap_between_levels_at_gamma_ev": 1.098, "failures": [], "structure_from_the_learned_potential": {"cubic_cell_side_angstrom": 11.091, "positions_angstrom": {"C": [[1.827, 3.37, 2.044], [9.509, 4.372, 7.706], [4.65, 2.775, 2.621], [7.82, 7.201, 1.699], [3.27, 2.276, 10.901], [8.129, 7.989, 0.319], [10.833, 10.817, 8.229], [0.263, 1.263, 0.011], [8.832, 2.889, 9.879], [5.728, 10.587, 6.59], [4.077, 7.247, 2.284], [9.893, 3.372, 1.533], [3.46, 8.528, 2.874], [5.701, 5.391, 6.102], [11.079, 9.725, 0.205], [6.529, 5.043, 7.421], [5.809, 2.584, 10.693], [5.644, 2.654, 7.083], [4.378, 3.132, 10.315], [8.246, 10.572, 1.572], [9.103, 2.883, 4.516], [8.778, 6.084, 2.301], [8.143, 10.015, 9.469], [5.916, 4.313, 5.011], [8.207, 6.211, 5.617], [6.717, 9.912, 1.709], [10.697, 2.951, 4.378], [6.615, 0.796, 3.238], [6.644, 3.607, 7.812], [7.618, 11.079, 4.104], [3.644, 5.933, 2.939], [6.516, 4.694, 2.085], [7.851, 4.89, 2.871], [6.224, 7.765, 7.623], [0.844, 3.785, 9.556], [4.863, 7.271, 1.145], [8.314, 0.938, 1.366], [5.324, 2.963, 5.546], [5.778, 10.937, 2.213], [10.026, 5.724, 10.53], [6.872, 5.618, 10.23], [2.792, 0.749, 4.751], [8.51, 10.131, 3.128], [7.422, 1.724, 2.203], [2.813, 0.218, 1.435], [3.906, 0.362, 4.216], [8.237, 1.24, 7.111], [8.469, 9.487, 6.663]], "H": [[4.289, 4.176, 10.647], [2.334, 5.734, 0.563], [0.656, 8.338, 3.926], [4.285, 3.208, 9.23], [4.655, 2.7, 7.555], [2.584, 10.31, 8.829], [0.183, 0.533, 7.633], [4.632, 5.455, 6.359], [4.412, 6.026, 8.961], [0.421, 8.72, 0.198], [9.32, 8.996, 6.189], [3.271, 6.143, 3.95], [5.555, 0.533, 1.374], [3.446, 8.391, 3.962], [1.529, 4.519, 9.125], [0.121, 9.895, 7.77], [10.865, 6.383, 10.295], [4.805, 10.806, 6.057], [2.398, 8.565, 2.582], [0.099, 3.412, 5.24], [4.239, 3.159, 5.586], [5.482, 9.778, 7.295], [8.968, 6.851, 5.186], [10.633, 6.018, 4.638]], "N": [[10.193, 0.155, 5.091], [2.266, 10.808, 9.649], [10.774, 8.378, 3.607], [4.944, 8.328, 0.286], [1.762, 1.16, 5.247], [6.619, 8.379, 4.593], [0.345, 5.563, 2.32], [8.778, 7.102, 8.485], [6.773, 10.316, 10.036], [0.301, 0.086, 2.952]], "Si": [[7.304, 8.609, 2.965], [7.064, 3.693, 9.824], [0.282, 1.151, 4.37], [6.555, 7.106, 5.899], [0.211, 3.597, 2.703], [7.81, 8.495, 8.099], [8.976, 10.812, 7.924], [5.031, 4.558, 3.234], [0.879, 0.006, 1.327], [2.146, 5.173, 1.92], [6.354, 0.994, 7.508], [3.472, 0.42, 10.686], [7.838, 4.594, 4.721], [5.852, 6.269, 8.655], [3.965, 10.389, 2.622], [8.57, 3.145, 2.767], [10.371, 6.655, 3.338], [5.789, 0.676, 9.84], [10.233, 10.088, 3.691], [5.192, 1.708, 4.071], [9.142, 9.576, 0.12], [3.146, 2.169, 1.679], [9.582, 1.993, 0.272], [8.451, 5.745, 7.374], [8.73, 1.124, 5.254], [6.347, 6.102, 0.915], [8.486, 2.91, 7.931], [8.479, 6.639, 10.126], [6.097, 2.909, 1.433], [10.012, 5.19, 1.152], [6.436, 9.074, 0.118], [10.192, 4.206, 9.365], [7.036, 9.863, 5.483], [0.539, 10.906, 9.902], [1.452, 2.663, 10.699]]}}, "structure_relaxed_by_dft": {"cubic_cell_side_angstrom": 11.091, "positions_angstrom": {"C": [[1.786, 3.349, 1.873], [9.546, 4.329, 7.742], [4.652, 2.768, 2.606], [7.804, 7.189, 1.693], [3.306, 2.293, 10.905], [8.157, 7.989, 0.32], [10.831, 10.846, 8.223], [0.298, 1.279, 0.037], [8.891, 2.859, 9.914], [5.739, 10.656, 6.613], [4.099, 7.22, 2.244], [9.877, 3.366, 1.547], [3.43, 8.498, 2.785], [5.628, 5.414, 6.059], [0.024, 9.737, 0.193], [6.439, 5.008, 7.349], [5.846, 2.594, 10.685], [5.543, 2.68, 7.057], [4.402, 3.198, 10.366], [8.267, 10.551, 1.587], [9.081, 2.877, 4.538], [8.783, 6.097, 2.314], [8.164, 9.99, 9.483], [5.866, 4.309, 4.986], [8.153, 6.179, 5.674], [6.716, 9.904, 1.738], [10.699, 2.962, 4.377], [6.613, 0.784, 3.238], [6.316, 3.729, 7.84], [7.604, 11.062, 4.113], [3.632, 5.898, 2.908], [6.537, 4.68, 2.085], [7.869, 4.905, 2.887], [6.2, 7.769, 7.653], [0.898, 3.734, 9.542], [4.87, 7.208, 1.1], [8.326, 0.915, 1.407], [5.237, 2.983, 5.53], [5.775, 10.937, 2.194], [10.04, 5.722, 10.548], [6.91, 5.6, 10.216], [2.793, 0.69, 4.743], [8.496, 10.097, 3.16], [7.427, 1.686, 2.236], [2.831, 0.207, 1.412], [3.907, 0.315, 4.195], [8.242, 1.282, 7.138], [8.444, 9.498, 6.672]], "H": [[4.335, 4.213, 10.803], [2.3, 5.797, 0.532], [0.719, 8.379, 3.797], [4.291, 3.377, 9.29], [4.558, 2.573, 7.54], [2.6, 10.265, 8.834], [0.184, 0.556, 7.616], [4.557, 5.463, 6.319], [4.431, 5.98, 8.959], [0.462, 8.73, 0.148], [9.297, 9.027, 6.172], [3.272, 6.109, 3.931], [5.568, 0.523, 1.341], [3.323, 8.363, 3.875], [1.569, 4.491, 9.121], [0.131, 9.918, 7.773], [10.888, 6.39, 10.344], [4.801, 10.884, 6.106], [2.393, 8.554, 2.393], [0.097, 3.422, 5.25], [4.145, 3.189, 5.528], [5.514, 9.866, 7.347], [8.938, 6.817, 5.274], [10.631, 6.047, 4.67]], "N": [[10.18, 0.163, 5.084], [2.283, 10.847, 9.6], [10.81, 8.397, 3.569], [5.02, 8.246, 0.201], [1.753, 1.079, 5.249], [6.581, 8.378, 4.623], [0.342, 5.544, 2.337], [8.774, 7.07, 8.469], [6.781, 10.33, 10.054], [0.293, 0.105, 2.94]], "Si": [[7.298, 8.586, 2.981], [7.085, 3.698, 9.786], [0.28, 1.154, 4.367], [6.499, 7.115, 5.896], [0.216, 3.603, 2.699], [7.811, 8.483, 8.1], [8.979, 10.806, 7.933], [5.028, 4.551, 3.198], [0.905, 11.086, 1.323], [2.135, 5.185, 1.874], [6.359, 1.055, 7.541], [3.465, 0.463, 10.658], [7.803, 4.595, 4.726], [5.857, 6.332, 8.741], [3.967, 10.359, 2.595], [8.558, 3.15, 2.775], [10.369, 6.673, 3.354], [5.811, 0.704, 9.855], [10.241, 10.09, 3.684], [5.162, 1.693, 4.058], [9.175, 9.569, 0.13], [3.168, 2.142, 1.67], [9.637, 1.968, 0.321], [8.501, 5.702, 7.392], [8.722, 1.124, 5.253], [6.359, 6.079, 0.914], [8.826, 2.754, 8.055], [8.502, 6.642, 10.141], [6.118, 2.915, 1.434], [10.006, 5.19, 1.172], [6.475, 9.063, 0.127], [10.274, 4.225, 9.428], [7.005, 9.878, 5.493], [0.561, 10.948, 9.894], [1.469, 2.754, 10.859]]}}, "run_times": ["melt and quenches on learned NEPs in LAMMPS, and an anneal on PET-MAD-S 1.6, 6 runs (117 to 118 atoms): 5,732 to 5,913 s each on 4 vCPUs (AMD EPYC).", "r²SCAN+rVV10 relaxation in VASP, 6 runs (117 to 118 atoms): 422 to 1,799 s each on 16 vCPUs (AMD EPYC, Intel Xeon).", "r²SCAN response to a field in VASP, with no result, 2 runs: 79 to 99 s each on 16 vCPUs (AMD EPYC).", "r²SCAN+rVV10 elastic constants in VASP, 6 runs (117 to 118 atoms): 645 to 2,577 s each on 16 vCPUs (AMD EPYC, Intel Xeon).", "HSE06 levels in VASP, 4 runs (117 atoms): 106 to 1,684 s each on 16 vCPUs (AMD EPYC, Intel Xeon).", "r²SCAN optical spectrum in VASP, 4 runs (117 atoms): 308 to 942 s each on 16 vCPUs (AMD EPYC, Intel Xeon).", "r²SCAN response to a field in VASP, 2 runs (117 atoms): 1,243 to 2,154 s each on 16 vCPUs (AMD EPYC).", "r²SCAN response to a field in VASP (again, by damped steps, as the Born charges had missed their sum rule), 2 runs (117 atoms): 5,593 to 5,683 s each on 16 vCPUs (AMD EPYC).", "r²SCAN+rVV10 force constants in VASP, 2 runs (117 atoms): 502 to 1,058 s each on 16 vCPUs (AMD EPYC, Intel Xeon)."]}